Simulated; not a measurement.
{"formula": "Ge8Se7S", "space_group": "P-1", "property": "point defect", "of": {"defect": "Se on S's site"}, "method": {"name": "r²SCAN+rVV10 supercell at one k-point, searched from several starting structures in PBEsol, corrected for its size, and set against HSE06's band edges, with the energies of the states that are stable or nearly so from a larger supercell of 192 atoms", "program": "VASP 6.6.1, with our DFT code for the band edges and the permittivity, and pydefect 0.10.1 for the correction", "known_error": "This sort of defect wasn't checked systematically, but donors' levels deeper than 0.1 eV were 0.4 eV from measured ones on average, and anion vacancies' 0.6 eV; formation energies were 0.5 eV off for Schottky and Frenkel pairs, nearly all in halides, and a like calculation of neutral oxygen vacancies was 0.8 eV off; those tests had no larger supercell."}, "notes": ["Charges from +2 to −2 were calculated, in a supercell of 96 atoms whose images lie 12.4 Å apart. There, at one mean-value k-point, away from Γ, VASP relaxed 26 defect structures with PBEsol, and then, with r²SCAN+rVV10, the best at each charge that the defect held. A relaxation stops, often at its first step in the second functional, once it is predicted to gain under 4 meV more in the first or 8 meV in the second, and that gain is counted. One that runs out of steps may have up to 50 meV left. The size correction (after Kumagai and Oba) uses a static permittivity of 17 to 22 by axis.", "An electron that might trap itself beside it wasn't sought. Only the nearest neighbours are listed, so longer bonds may be left out."], "caution": "Some of these results are doubtful; see the notes after them.", "values": {"host_band_gap_eV": 1.41, "stable_charges": [0], "transition_levels": [], "formation_energy_with_fermi_level_at_valence_band_top_eV": {"0": -0.02}, "formation_energy_with_fermi_level_in_mid_gap_eV": -0.02, "growth_for_these_energies": {"favours_the_defect": "most", "chemical_potentials_from_elements_at_0_K_eV": {"Se": -0.48, "S": -0.6}, "in_equilibrium_with": ["the phases into which the crystal would decompose, in its place", "elemental Ge", "solid GeS₂ from the Materials Project", "solid GeSe from Alexandria"]}}, "structure": {"cell": {"a": 8.805, "b": 8.805, "c": 11.539, "alpha": 73.81, "beta": 73.65, "gamma": 62.17}, "sites": [["Ge", "2i", 0.088, 0.2162, 0.1227], ["Ge", "2i", 0.0898, 0.4721, 0.6256], ["Ge", "2i", 0.1533, 0.0244, 0.8768], ["Ge", "2i", 0.1587, 0.7781, 0.3762], ["Ge", "2i", 0.3332, 0.7267, 0.6297], ["Ge", "2i", 0.3495, 0.4641, 0.1214], ["Ge", "2i", 0.4004, 0.2845, 0.8785], ["Ge", "2i", 0.409, 0.0274, 0.3754], ["Se", "2i", 0.0305, 0.5211, 0.1459], ["Se", "2i", 0.1023, 0.0964, 0.3512], ["Se", "2i", 0.1471, 0.1537, 0.6481], ["Se", "2i", 0.2808, 0.7701, 0.1469], ["Se", "2i", 0.358, 0.3437, 0.3496], ["Se", "2i", 0.3936, 0.4076, 0.6505], ["Se", "2i", 0.4698, 0.9778, 0.8529], ["S", "2i", 0.2156, 0.7361, 0.8467]], "relaxed_in": "r²SCAN+rVV10", "starting_structure": "an ordered model of a disordered alloy, made by putting other elements into a structure from the Materials Project or the Crystallography Open Database and relaxing it with the learned potential PET-OMat"}, "ground_state": {"method": "r²SCAN+rVV10", "program": "our DFT code", "energy_above_hull_meV_per_atom": 30, "magnetic_order": "none"}, "notes_on_the_results": {"notes": ["Aligned by the mean electrostatic potential, HSE06's valence-band top lies 0.14 eV below r²SCAN+rVV10's, and its conduction-band bottom 0.20 eV above r²SCAN+rVV10's, whose gap is 1.07 eV with the supercell's settings. Unless it is said below, a deep level stays put while those edges move, so its depth changes by that edge's shift.", "With r²SCAN+rVV10, VASP also relaxed the states that are stable or nearly so in a larger supercell, of 192 atoms whose images lie 16.4 Å apart, and corrected them likewise. That changed their energies by 0.00 eV at 0. The results include those changes, while the structures and any other state's energy are the first cell's. Counting from the valence-band top, the first cell alone gave no level in the gap.", "The defect is neutral at every Fermi level, with no level in the gap.", "At a charge of 0, it has 3 Ge at 2.56 Å, where S had 3 Ge at 2.44 Å.", "These energies put the crystal 30 meV per atom above its competing phases of other formulas, which is within the functional's error, so it is taken as level with them, which narrows the chemical potentials' range or fixes them.", "With the Fermi level at the valence-band top, the formation energy is 1.31 eV at a charge of +2. By these runs that charge is never stable, and in a larger cell the defect may not keep it.", "When neutral it costs about nothing, so it mixes freely with the host.", "The remaining notes are on the crystal's structure and ground state.", "At its size, the gap in r²SCAN+rVV10 is typically 20 to 40% too narrow, by our tests, and can be under half the real one."]}, "run_times": {"this_property": ["Our DFT code, r²SCAN single point, 2 runs (32 atoms): 56 s (18 k-points) and 95 s (60 k-points) on 4 vCPUs (Intel Xeon).", "Our DFT code, r²SCAN single point with band energies (32 atoms, 18 k-points, bands at 68 k-points): 4 s on one H100 GPU.", "Our DFT code, r²SCAN single point with band energies, 2 runs (32 atoms): 54 s (32 k-points, bands at 4 k-points) and 77 s (18 k-points, bands at 52 k-points) on 4 vCPUs (Intel Xeon 6975P-C).", "Our DFT code, HSE06 single point with band energies (32 atoms, 12 k-points, bands at 9 k-points): 14 min on 32 vCPUs (Intel Xeon).", "Our DFT code, r²SCAN DFPT Γ-point phonons, permittivity and Born charges with their ground state (32 atoms, 48 k-points, 100-point k-mesh for the density and further k-points of its own for the field's response): 9.6 min on 32 vCPUs (AMD EPYC).", "pydefect, finite-size charge corrections, 23 runs: 2 to 4 s each on 4 vCPUs (AMD EPYC), summing to 71 s.", "Its runs, timed or not, include those on the perfect crystal, and any on an element, but not those behind its hull of competing phases."]}}